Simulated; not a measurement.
{"formula": "GdYO2Br2", "space_group": "P4mm", "property": "magnetic ordering temperature, exchange couplings and magnons", "method": {"name": "r²SCAN+rVV10 fit to collinear orders' energies, with a classical Monte Carlo", "program": "The DFT code and UppASD 6.0.2", "known_error": "Our tests had too few crystals with such spins to give its error."}, "notes": ["The couplings are from the energies of collinear orders, with the relaxed crystal held. 14 runs were made, in cells of up to 24 atoms. The k-meshes have 24 to 40 points.", "The Curie–Weiss temperature is much rougher than an ordering temperature, and can have the wrong sign where couplings compete.", "A coupling's neighbours are the number of such pairs that an atom of its first site has, on average.", "With the same couplings, quantum spins S would have mean-field and Curie–Weiss temperatures (S + 1)/S times as large as these classical ones.", "The model leaves out the spins' dipolar energy, which matters where they order at a few kelvin.", "The remaining notes are on the crystal's structure and ground state.", "The gap in r²SCAN+rVV10 is typically 20 to 30% too narrow, by our tests.", "r²SCAN+rVV10 can choose the wrong magnetic order, or give one to a crystal that really has none."], "caution": "Some of these results are doubtful; see the notes after them.", "values": {"neel_temperature_K": 2.7, "mean_field_temperature_K": 6.8, "curie_weiss_temperature_K": -7.3, "model_keeps_the_order": true, "magnon_bandwidth_meV": 0.5, "fastest_magnon_speed_km_per_s": 0.21, "mean_spins_with_what_they_induce_μB": {"Gd": 7.0}, "chief_couplings": [{"pair": "Gd–Gd", "distance_Å": 3.86, "neighbours": 4, "spins": "opposed", "J_meV": -0.46}, {"pair": "Gd–Gd", "distance_Å": 5.45, "neighbours": 4, "spins": "parallel", "J_meV": -0.02}, {"pair": "Gd–Gd", "distance_Å": 7.71, "neighbours": 4, "spins": "parallel", "J_meV": 0.0}]}, "structure": {"cell": {"a": 3.857, "c": 8.168}, "sites": [["Gd", "1a", 0, 0, 0], ["Y", "1b", 0.5, 0.5, 0.2802], ["O", "2c", 0.5, 0, 0.1438], ["Br", "1a", 0, 0, 0.479], ["Br", "1b", 0.5, 0.5, 0.804]], "relaxed_in": "r²SCAN+rVV10", "starting_structure": "a calculated one from the Open Quantum Materials Database"}, "ground_state": {"method": "r²SCAN+rVV10", "program": "dft", "energy_above_hull_meV_per_atom": 1, "magnetic_order": "antiferromagnetic"}, "notes_on_the_results": {"notes": ["They are fitted to E = −Σ J e·e over pairs of unit vectors, so a positive J favours parallel spins. There are 4 couplings, out to 8.2 Å, which take in those of longer bonds. Of the couplings, 1 is too small to tell from none, and taken as none. The fit misses the energies by 0.00 meV per spin, where those energies span 1.8 meV per spin.", "All of one atom's couplings add up to: Gd +1.75 meV. In such a sum each counts as positive where it favours this order. In the model, parallel spins lie 1.8 meV per spin above this order, with the structure held.", "In the model this order is stable against every small turn, so no spiral, canting or other order lies lower.", "In one direction its order has next to no stiffness, since its layers or chains are hardly coupled or since couplings cancel, and a lone layer or chain of such spins never quite orders. So the Monte Carlo's figure is only an estimate: the temperature at which the order spreads across the finite sample that was simulated, or across one of its layers. Whether and where the real crystal orders would depend on its anisotropy and on quantum fluctuations, which are left out.", "The magnons are from linear spin-wave theory without anisotropy. The long waves' speed in the slowest direction couldn't be settled."]}, "run_times": {"this_property": ["r²SCAN+rVV10 single point, 10 runs (12 atoms, spin-polarised): from 21 s to 29 s (both of those: 36 k-points) on 4 vCPUs (Intel Xeon), summing to 4.2 min.", "r²SCAN+rVV10 single point, 4 runs (24 atoms, 24 k-points, spin-polarised): 11 to 27 s each on 16 vCPUs (Intel Xeon), summing to 70 s.", "UppASD, classical Heisenberg Monte Carlo temperature scan with the model's ground state and spin waves (2 spins and 12 couplings per cell, supercells of some thousands of spins): 37 s on 16 vCPUs (Intel Xeon).", "Together these used 45 vCPU-minutes."]}}